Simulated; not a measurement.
{"formula": "TlScSe2", "space_group": "R-3m", "property": "Seebeck coefficient against doping and temperature", "of": {"carriers": "electrons"}, "method": {"name": "Boltzmann equation at a constant relaxation time, on HSE06's bands with spin–orbit coupling, as our own script fitted them to its levels and r²SCAN's", "program": "The DFT code and BoltzTraP2 26.3.1", "known_error": "In our tests on 16 doped crystals with gaps under 1 eV in r²SCAN, it missed 66 measured coefficients by 20 μV/K in the median, and nine in ten by under 70."}, "notes": ["BoltzTraP2 interpolated the bands from 239 k-points that symmetry leaves distinct, and misses further points near the edges by about 1 meV.", "Each mass is that of one parabolic band with as many electrons and the same conductivity or Seebeck coefficient. Those are of the electrons alone, and count the undoped crystal's own among them.", "The values without an axis are for grains of all orientations side by side.", "While one sign of carrier conducts, the coefficient depends on how the relaxation time changes with energy, and not on its length. The second set of values has scattering in proportion to the density of states, which in doped crystals missed measurements by more, nearly always falling short, and sometimes had the wrong sign.", "Doping only moves the Fermi level in the static crystal's bands, which is crude at 10²¹ per cm³. Phonon drag and polarons are left out, and whether the crystal can be so doped or so heated isn't calculated.", "The remaining notes are on the crystal's structure and ground state.", "Without spin–orbit coupling, a narrow gap in r²SCAN+rVV10 of a compound of Sb, Te, Hg or Tl can be too wide as well as too narrow.", "With spin–orbit coupling a gap in r²SCAN+rVV10 is usually too narrow, so it needn't be nearer the real one than the gap without."], "caution": "Some of these results are doubtful; see the notes after them.", "values": {"net_doping_per_cm3": [1e+18, 1e+19, 1e+20, 1e+21], "seebeck_coefficient_microvolt_per_K": {"300 K": [-577, -380, -192, -56], "600 K": [-667, -470, -275, -106], "900 K": [-427, -520, -328, -148]}, "seebeck_coefficient_with_scattering_by_density_of_states_microvolt_per_K": {"300 K": [-528, -332, -153, -22], "600 K": [-608, -419, -226, -53], "900 K": [383, -403, -267, -84]}, "seebeck_coefficient_by_axis_microvolt_per_K": {"a": {"300 K": [-582, -385, -198, -65], "600 K": [-681, -483, -289, -120], "900 K": [-556, -538, -344, -164]}, "c": {"300 K": [-569, -372, -183, -34], "600 K": [-644, -447, -251, -70], "900 K": [-219, -479, -290, -104]}}, "conductivity_over_relaxation_time_1e18_per_ohm_m_s": {"300 K": [0.032, 0.32, 3.3, 34], "600 K": [0.033, 0.33, 3.3, 32], "900 K": [0.043, 0.32, 3.1, 29]}, "conductivity_over_relaxation_time_by_axis_1e18_per_ohm_m_s": {"a": {"300 K": [0.029, 0.29, 2.9, 36], "600 K": [0.031, 0.31, 3.2, 34], "900 K": [0.04, 0.32, 3.2, 33]}, "c": {"300 K": [0.04, 0.4, 3.9, 32], "600 K": [0.036, 0.36, 3.5, 27], "900 K": [0.049, 0.3, 2.9, 23]}}, "undoped_seebeck_coefficient_microvolt_per_K": {"600 K": 388, "900 K": 250}, "undoped_seebeck_coefficient_with_scattering_by_density_of_states_microvolt_per_K": {"600 K": 739, "900 K": 499}, "undoped_seebeck_coefficient_by_axis_microvolt_per_K": {"a": {"600 K": 171, "900 K": 72}, "c": {"600 K": 547, "900 K": 392}}, "undoped_conductivity_over_relaxation_time_1e18_per_ohm_m_s": {"600 K": 0.0013, "900 K": 0.041}, "undoped_conductivity_over_relaxation_time_by_axis_1e18_per_ohm_m_s": {"a": {"600 K": 0.00084, "900 K": 0.027}, "c": {"600 K": 0.0023, "900 K": 0.068}}, "undoped_carriers_of_each_sign_per_cm3": {"600 K": 9300000000000000.0, "900 K": 3e+17}, "fermi_level_above_the_conduction_band_bottom_eV": {"300 K": [-0.11, -0.05, 0.02, 0.19], "600 K": [-0.27, -0.15, -0.02, 0.17], "900 K": [-0.45, -0.28, -0.09, 0.14]}, "conductivity_mass_in_electron_masses": {"300 K": [0.87, 0.87, 0.86, 0.82], "600 K": [0.86, 0.86, 0.85, 0.88], "900 K": [0.89, 0.9, 0.9, 0.96]}, "seebeck_mass_in_electron_masses": {"300 K": [1.9, 1.9, 1.9, 1.9], "600 K": [1.9, 1.9, 1.9, 1.9], "900 K": [2.0, 2.0, 2.0, 2.0]}, "highest_power_factor_over_relaxation_time_1e10_W_per_m_K2_s": {"300 K": 14, "600 K": 37, "900 K": 64}, "doping_at_that_power_factor_per_cm3": {"300 K": 3e+20, "600 K": 6e+20, "900 K": 1e+21}, "seebeck_coefficient_at_that_power_factor_microvolt_per_K": {"300 K": -121, "600 K": -140, "900 K": -148}, "gap_of_these_bands_eV": 0.88}, "structure": {"cell": {"a": 3.931, "c": 22.995}, "sites": [["Tl", "3a", 0, 0, 0], ["Sc", "3b", 0, 0, 0.5], ["Se", "6c", 0, 0, 0.232]], "relaxed_in": "r²SCAN+rVV10", "starting_structure": "a calculated one from the Materials Project"}, "ground_state": {"method": "r²SCAN+rVV10", "program": "dft", "energy_above_hull_meV_per_atom": 0, "magnetic_order": "none"}, "notes_on_the_results": {"notes": ["The bands are r²SCAN's, corrected by a fit to HSE06's own levels at 70 k-points. Near the edges the fit misses a point that is left out of it by about 6 meV, on average.", "The bands have a gap of 0.88 eV, against a gap of 0.73 eV in r²SCAN with spin–orbit coupling.", "Within 0.3 eV of their bottom, the conduction bands have minima at the zone-boundary point k = (0, 0.5, 1) (3 valleys). Here k is in the reciprocal axes of the conventional cell. Valleys with a barrier of under 15 meV between them count as one.", "The undoped crystal's own electrons and holes change the coefficient by 10 μV/K or more up to 10¹⁸ per cm³ at 900 K, and the second set's often at heavier doping and lower temperature too. Those values hang on the gap, and on giving electrons and holes the same relaxation time.", "The undoped values hang on the gap, and the coefficient above all on the assumption that electrons and holes have the same relaxation time. At 600 K they hold only for a perfect crystal, since a real one's defects can outnumber so few carriers. At 300 K the gap is too wide for the sums to give them.", "The highest power factor is sought among the dopings of 10¹⁷ to 10²¹ per cm³ that give the coefficient the carriers' own sign, and leave the Fermi level within 0.5 eV of the gap. At 900 K it is still rising at one of those limits."]}, "run_times": {"this_property": ["r²SCAN single point, 2 runs (4 atoms): 5 s (100 k-points) and 5 s (400 k-points) on 4 vCPUs (AMD EPYC).", "r²SCAN single point with band energies, 2 runs (4 atoms, 256 k-points): 7 s (bands at 46 k-points) and 8 s (bands at 150 k-points) on 4 vCPUs (AMD EPYC).", "r²SCAN+SOC single point with band energies, 6 runs (4 atoms, 242 k-points): from 8 s (bands at 12 k-points) to 18 s (bands at 8 k-points) on 4 vCPUs, summing to 73 s.", "r²SCAN+SOC single point with band energies, 2 runs (4 atoms, 242 k-points): 4 s (bands at 64 k-points) and 12 s (bands at 172 k-points) on 16 vCPUs (AMD EPYC).", "Gaussian-process model of a hybrid's correction to the bands, 4 runs: 1 to 2 s each on 4 vCPUs (Intel Xeon), summing to 6 s.", "HSE06+SOC single point with band energies, 3 runs (4 atoms, 81 k-points, light settings): from 53 s to 62 s (both of those: bands at 18 k-points) on 16 vCPUs (AMD EPYC), summing to 2.9 min.", "BoltzTraP2, band interpolation and Boltzmann transport (4 atoms, 4 bands, 239 irreducible k-points): 11 s on 4 vCPUs (Intel Xeon).", "BoltzTraP2, band interpolation and search for valleys (4 atoms, 4 bands, 239 irreducible k-points): 11 s on 4 vCPUs (Intel Xeon).", "Together these used 59 vCPU-minutes."]}}